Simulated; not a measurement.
{"film": "amorphous In–Al–Zn oxide (In:Al:Zn = 1:1:1)", "atoms_in_a_cell": {"In": 22, "Al": 22, "Zn": 22, "O": 88}, "method": "Plane-wave PAW calculations in our DFT code, on periodic amorphous cells of 52 to 72 metal atoms, which a learned potential quenched and r²SCAN relaxed. The other methods are single points there, and the nuclei are at rest. DD-PBE0 has 1/ε∞ of exact exchange, and HISS is a double range-separated hybrid. DD-RSH-CAM has Thomas and Fermi's range here, counting any filled outer d shells, which isn't fitted to ε(q) as the published method's is. In the gaps that share is 0.304 and that range 1.25 Å⁻¹, while for ε∞ DD-PBE0's share is 1.11 over r²SCAN's ε∞ of the cell. The structures are from the one k-point (¼, ¼, ¼), and the levels and masses from a 2×2×2 mesh that includes Γ. Permittivities are by perturbation theory, with the field on a shifted 2×2×2 mesh in r²SCAN, and at that one k-point in DD-PBE0, which lowered a hybrid's ε∞ by 1% in a cell of InGaZnO₄. The middle of the smooth cutoff is at 540 eV, or 510 in the hybrids and 570 in TASK, and the ageing's trials were at 330.", "film's_making": "The film is modelled by 6 cubic and periodic cells of 154 atoms, with no surface and no hydrogen of their own. They're fully oxidised (In at +3, Al at +3, Zn at +2), so no cation dopes them, and they have no carriers. A learned potential cooled each from a melt, at 30 K/ps from 1,900 to 700 K, at no pressure. Its cations began mixed at random, and cells so small can't show whether they would separate. r²SCAN relaxed the cells to zero pressure, though a cube keeps a shear stress, mostly of 1 to 2 GPa, and aged them: it put a vacancy (neutral, and +2) or a proton at each O, or a hydride beside each metal atom, relaxed, undid that and relaxed again, and kept forms that were over 0.04 eV lower with no O–O or metal–metal bond. A wider search can still find lower ones. A sputtered or ALD film isn't made so, and its structure may differ.", "definitions": "The gap is from the highest filled level to the lowest empty one. The former is a localised tail state, so it isn't a Tauc gap. An edge's zero is the electrostatic potential within 0.5 Å of the O nuclei, less the free atom's, as a mean. It depends on the PAW datasets, so only changes between films in one method mean anything. Those aren't band offsets, since the zero moves with O's neighbours, as a core level does. The mass is the mean of three at the conduction band's minimum, with no carriers. The ions' part is harmonic and at fixed strain, and one soft mode can raise it greatly, so a film's is its cells' median. A metal atom is bonded to each O within 2.65 Å for In, 2.35 Å for Al and 2.5 Å for Zn. The number of atoms that a state is spread over is the inverse of the sum of their shares' squares. Bragg strength is the mean of the three largest |⟨exp(ik·r)⟩|², and crystal-like atoms are counted by Steinhardt's q₆, each for the more ordered of the cations and the anions. A cell that passed 0.35 or 25% was dropped.", "known_errors": "The following tests are of the same methods in amorphous In–Ga–Zn oxides, and not in this film. In one cell of InGaZnO₄, Γ alone gave gaps within 0.05 eV (1.1%) of this mesh's in r²SCAN, TASK, HSE06, PBE0, DD-RSH-CAM and G₀W₀, and finer meshes raised r²SCAN's ε∞ by 0.4%. G₀W₀'s gap there, at Γ, was 21% wider from HSE06 than from r²SCAN. Before any ageing, eight cells of InGaZnO₄ that were three times as large had mean gaps at Γ 11 ± 4% narrower in r²SCAN and 7 ± 2% in HSE06 than eight of 168 atoms (with standard errors). So the gap isn't converged in size, probably since a larger cell holds a deeper tail state. In r²SCAN those cells were 1.3 ± 0.8% denser, and their mean bonds 0.1 to 0.2% longer. For ten cells drawn at random across the films, r²SCAN in VASP (at 600 eV, with its own PAW datasets) gave gaps at Γ 1.2 to 2.7% narrower than our DFT code's, and pressures of 0.8 to 1.1 GPa, which our DFT code's stiffnesses turn into 0.8 to 1.2% more volume. With harder datasets, at 750 eV and Γ alone, one of them had −0.6 GPa.", "lab_check": "Measured amorphous oxides with Sn, Si or Mg were compared with the nearest of our films, or with a mean of two. Films with W, Al, Hf or any other added cation weren't checked, nor were any masses, edges or permittivities. Four densities, of In–Si and In–Sn oxides, were 7.2% off in r²SCAN (root mean square), and their changes by 60% of the measured ones, which misses our bars of 5 and 50%. In–Si's three were 5 to 9% too high and In–Sn's 4% too low, but they were measured in different ways. With no bar set, ours were 16 and 21% denser than an ALD Sn–Zn oxide and SnO₂ from solution. The peaks of nine In–O, Sn–O and Zn–O bond lengths were 0.8% off (root mean square), within our bar of 2%. Against six measured gaps of oxides with Sn or Mg, HSE06's were 17 to 45% too narrow (31% on average), which misses our bar of 15%, r²SCAN's 63% and TASK's 36%, while DD-RSH-CAM's were on average 18% too wide. HISS's and DD-PBE0's were 12 and 15% off, either way (root mean squares). No method gave the changes from film to film better than guessing none, though the papers' ways of reading a gap differ by about as much as their films do. A measured gap is an extrapolated onset, which leaves out the tail states that set these.", "cell": 6, "structure_in_r²SCAN": {"cube's_side_Å": 12.5451, "positions_Å": ["In 4.758 2.238 1.781", "In 1.113 0.072 5.225", "In 2.186 1.443 8.474", "In 5.632 8.487 1.675", "In 6.843 2.094 11.998", "In 2.503 5.633 7.363", "In 3.787 10.963 2.947", "In 6.568 11.981 1.456", "In 5.161 4.162 5.101", "In 12.490 5.918 1.463", "In 2.108 2.597 3.557", "In 11.054 4.123 8.388", "In 1.887 9.056 5.425", "In 9.962 7.185 12.477", "In 8.926 6.588 9.183", "In 3.904 8.658 8.686", "In 1.587 6.118 4.272", "In 1.198 7.734 10.627", "In 0.047 3.194 5.954", "In 4.925 3.072 9.002", "In 6.334 7.385 6.755", "In 7.151 6.634 3.699", "Al 6.604 10.200 8.617", "Al 9.657 1.613 6.288", "Al 9.318 4.036 11.246", "Al 8.939 9.242 5.435", "Al 12.056 0.140 8.143", "Al 6.384 8.230 11.398", "Al 6.625 2.067 6.360", "Al 6.097 10.107 4.574", "Al 9.572 6.375 5.961", "Al 9.654 11.257 7.692", "Al 10.892 2.962 1.323", "Al 5.369 6.179 9.315", "Al 9.292 5.059 2.719", "Al 8.661 9.245 10.538", "Al 11.439 7.935 4.269", "Al 4.163 0.089 5.674", "Al 10.363 12.318 10.398", "Al 9.675 10.900 0.204", "Al 8.321 2.065 9.081", "Al 1.624 4.390 9.884", "Al 12.154 0.311 0.654", "Al 0.499 10.649 2.950", "Zn 4.071 6.810 11.974", "Zn 8.936 9.452 2.405", "Zn 4.522 0.268 11.215", "Zn 11.540 9.377 9.417", "Zn 3.883 5.268 2.187", "Zn 1.896 11.024 7.844", "Zn 12.273 9.169 0.311", "Zn 12.338 6.921 7.283", "Zn 4.061 3.875 11.771", "Zn 7.387 11.997 10.338", "Zn 2.212 8.040 1.830", "Zn 8.110 2.312 3.344", "Zn 11.015 0.898 3.615", "Zn 1.320 3.029 0.360", "Zn 4.927 0.043 8.211", "Zn 3.728 9.838 12.080", "Zn 6.689 5.185 0.667", "Zn 11.918 2.313 10.935", "Zn 2.432 0.226 0.830", "Zn 4.311 7.160 4.530", "Zn 1.563 11.030 10.691", "Zn 11.484 10.648 5.484", "O 8.193 8.060 11.771", "O 4.915 4.302 0.886", "O 6.738 2.684 4.730", "O 9.211 5.758 4.353", "O 5.929 10.399 2.779", "O 9.686 3.365 2.539", "O 7.703 10.360 5.062", "O 5.656 11.428 9.464", "O 5.734 8.404 4.908", "O 9.797 8.438 9.540", "O 8.859 0.685 10.043", "O 5.635 0.628 6.489", "O 2.531 2.061 1.602", "O 0.570 1.345 12.167", "O 2.434 7.524 12.339", "O 2.999 1.001 4.705", "O 3.157 12.469 7.148", "O 2.198 3.960 11.481", "O 5.662 9.537 12.350", "O 4.963 4.743 10.197", "O 6.482 0.008 11.956", "O 6.403 5.779 5.418", "O 0.250 4.875 7.293", "O 2.057 5.937 2.148", "O 8.155 1.891 7.281", "O 0.166 9.721 11.066", "O 5.085 6.696 2.783", "O 4.088 3.526 3.383", "O 9.670 5.730 10.922", "O 5.639 9.202 7.606", "O 3.614 9.414 1.544", "O 1.453 7.085 6.207", "O 1.308 4.121 4.649", "O 9.410 1.347 4.586", "O 2.664 3.568 8.581", "O 10.914 12.064 12.159", "O 9.927 8.854 3.977", "O 3.544 5.528 5.442", "O 6.965 6.387 8.621", "O 8.066 11.051 8.294", "O 10.462 3.057 12.144", "O 3.023 11.725 11.836", "O 8.382 7.713 6.180", "O 9.045 10.852 11.088", "O 12.445 3.839 1.418", "O 0.524 1.510 7.249", "O 2.024 6.055 9.481", "O 0.596 9.191 1.965", "O 10.293 9.310 0.668", "O 3.998 1.244 9.483", "O 10.887 11.185 9.022", "O 11.897 11.699 3.904", "O 12.493 3.825 9.875", "O 10.654 3.011 6.639", "O 4.737 2.050 12.113", "O 9.796 5.644 7.583", "O 2.693 7.991 3.878", "O 2.711 9.502 7.216", "O 0.224 1.734 4.360", "O 5.008 7.569 10.330", "O 0.247 11.473 6.765", "O 10.051 10.040 6.531", "O 0.010 9.273 4.578", "O 0.762 11.863 1.553", "O 7.749 3.917 12.038", "O 2.799 9.409 10.251", "O 4.376 6.661 7.902", "O 9.353 3.424 9.549", "O 4.670 11.146 4.908", "O 6.709 2.206 9.762", "O 12.127 7.167 12.317", "O 7.040 9.161 9.946", "O 7.585 8.124 2.356", "O 11.435 0.991 9.637", "O 11.190 1.277 1.732", "O 10.403 0.235 7.121", "O 7.580 5.098 2.341", "O 1.144 12.208 9.161", "O 10.260 5.908 1.511", "O 1.963 10.931 4.018", "O 4.415 0.045 1.800", "O 5.507 3.284 7.044", "O 0.062 7.947 8.856", "O 6.869 1.606 1.774", "O 5.893 6.871 0.033", "O 11.090 7.225 5.839", "O 8.533 11.190 1.486", "O 12.259 6.665 3.406"]}, "network_in_r²SCAN": {"percent_of_atoms_by_their_number_of_bonds": {"In": {"4": 5, "5": 59, "6": 36}, "Al": {"4": 82, "5": 14, "6": 5}, "Zn": {"3": 5, "4": 82, "5": 14}, "O": {"2": 1, "3": 57, "4": 42}}, "bonds'_quartiles_Å": {"In–O": [2.095, 2.159, 2.221], "Al–O": [1.753, 1.77, 1.804], "Zn–O": [1.935, 1.982, 2.04]}, "percent_of_linked_polyhedra_that_share": {"a corner": 81, "an edge": 19, "a face": 0}, "radius_of_a_cell's_widest_void_to_the_nuclei_Å": 2.6, "Bragg_strength": 0.15, "percent_of_crystal-like_atoms": 0, "mean_Bader_charges_e": {"In": 1.93, "Al": 2.57, "Zn": 1.31, "O": -1.45}}, "edge_states_in_HSE06": {"highest_filled": {"atoms_that_it_is_spread_over": 14, "percent_on": {"In": 2, "Al": 1, "Zn": 13, "O": 84}}, "lowest_empty": {"atoms_that_it_is_spread_over": 115, "percent_on": {"In": 27, "Al": 6, "Zn": 15, "O": 52}}}, "warnings_on_these_values": ["permittivities: soft_polar_mode", "DD-PBE0's ε∞: coarse_field_mesh"], "values": {"gap, in eV": {"r²SCAN": 1.62, "TASK": 2.56, "HSE06": 2.72, "HISS": 3.6, "DD-PBE0": 3.95, "DD-RSH-CAM": 4.74}, "valence edge against a reference at the O atoms, in eV": {"r²SCAN": -10.24, "TASK": -10.74, "HSE06": -11.07, "HISS": -12.08, "DD-PBE0": -11.87, "DD-RSH-CAM": -12.71}, "conduction edge against a reference at the O atoms, in eV": {"r²SCAN": -8.63, "TASK": -8.17, "HSE06": -8.35, "HISS": -8.48, "DD-PBE0": -7.93, "DD-RSH-CAM": -7.97}, "electron's effective mass, in m₀": {"r²SCAN": 0.315, "TASK": 0.393, "HSE06": 0.334}, "optical permittivity ε∞": {"r²SCAN": 3.62, "DD-PBE0": 3.24}, "ions' part of the static permittivity": {"r²SCAN": 7.4}, "density, in g/cm³": {"r²SCAN": 5.02}, "mean In–O bond, in Å": {"r²SCAN": 2.173}, "mean Al–O bond, in Å": {"r²SCAN": 1.795}, "mean Zn–O bond, in Å": {"r²SCAN": 1.999}, "mean number of bonds of In": {"r²SCAN": 5.32}, "mean number of bonds of Al": {"r²SCAN": 4.23}, "mean number of bonds of Zn": {"r²SCAN": 4.09}, "mean number of bonds of O": {"r²SCAN": 3.41}}, "run_times": ["single points in r²SCAN, TASK, HSE06, HISS, DD-PBE0, DD-RSH-CAM, with the search for lower states, in our DFT code (154 atoms): 139 s on one H100.", "effective masses by perturbation theory, in r²SCAN, TASK and HSE06, in our DFT code (154 atoms): 20 s on one H100.", "permittivities by perturbation theory, in r²SCAN and then DD-PBE0, in our DFT code (154 atoms): 65 s on one H100."]}